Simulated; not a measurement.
{"formula": "Rb3Li2ScF9", "space_group": "P-3m1", "property": "band gap", "method": {"name": "HSE06, without phonons or spin–orbit coupling", "program": "dft", "known_error": "In our tests HSE06 and r²SCAN disagreed on which magnets are half-metals, as on Co₂MnSi and Co₂FeSi, and we have no test of one spin's gap against measurement."}, "notes": ["HSE06 exaggerates a metal's splitting of the spins, and can make a half-metal of one that really has no such gap, or no moments.", "The calculation keeps the crystal's symmetry, so it could miss a gap that needs orbitals or charges to order, or atoms to pair.", "The remaining notes are on the crystal's structure and ground state.", "r²SCAN can give a metal moments that are too large, or that the real one lacks, and can choose the wrong order."], "caution": "The crystal's structure or ground state is in some doubt; see the notes after the results.", "values": {"band_gap_eV": 0.0, "gap_of_one_spin_eV": 9.49, "sizes_of_the_largest_moments_within_atomic_spheres_μB": {"F": 0.34}}, "structure": {"cell": {"a": 5.782, "c": 7.326}, "sites": [["Rb", "1a", 0, 0, 0], ["Rb", "2d", "1/3", "2/3", 0.3193], ["Li", "2d", "1/3", "2/3", 0.81], ["Sc", "1b", 0, 0, 0.5], ["F", "3e", 0.5, 0, 0], ["F", "6i", 0.1644, 0.8356, 0.6596]], "relaxed_in": "r²SCAN", "starting_structure": "a calculated one from the Alexandria database"}, "ground_state": {"method": "r²SCAN", "program": "dft", "energy_above_hull_meV_per_atom": 40, "band_gap_eV": 0.0, "magnetic_order": "ferromagnetic", "kind_of_order_is_decided_in_this_method": false}, "notes_on_the_results": {"notes": ["It is a half-metal in HSE06: the majority spin has a gap of 9.49 eV, with the Fermi level about 1.7 eV above the gap's lower edge.", "In r²SCAN it is a half-metal too.", "The remaining notes are on the crystal's structure and ground state.", "The magnetic order is undecided, since the lowest states are too close to rank with confidence.", "The ground state's Fermi level lies about 0.2 eV below a gap of about 7.0 eV, with 1 hole between them for every 15 atoms. The crystal's carriers and moments are those of holes in its anions' p bands. A functional without exact exchange spreads such holes too far, and so can a hybrid on the same symmetric structure. A real crystal would probably trap them, on single anions or in bonds between two, and not be a magnetic metal."]}, "run_times": {"this_property": ["HSE06 single point with band energies (15 atoms, 100 k-points, bands at 6 k-points, spin-polarised): 76 s on 16 vCPUs (Intel Xeon)."]}}